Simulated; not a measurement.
{"formula": "NaTiO(PO4)", "space_group": "P2_1/c", "property": "lattice thermal conductivity", "of": {"temperature_K": 300}, "method": {"name": "the phonons' Boltzmann equation with three-phonon, four-phonon and isotope scattering, and wave-like tunnelling between branches, on forces from r²SCAN", "program": "The DFT code, phono3py 4.13 and FourPhonon 1.3, with our own scripts for the force constants", "known_error": "In our test of r²SCAN near 300 K on 7 crystals with such strongly damped phonons, it was typically a factor of 1.4 from the measured value, and mostly too low."}, "notes": ["The crystal is taken as perfectly ordered, and any mixing of its elements on one kind of site, as in a solid solution, would usually lower the conductivity, and greatly if their masses differ widely.", "The conductivity is a mean over directions, for the perfect lattice as it is at 0 K, whether or not that survives to this temperature.", "The force constants were fitted to the forces in 70 randomly displaced supercells, with Born charges found by perturbation theory with r²SCAN.", "The strongest bonds set the cubic forces' share, which says little of a loosely held atom.", "The carriers' medians are weighted by the heat that each mode carries, and that of the free path needn't be the product of the other two. These medians follow whichever modes still carry the heat, so more scattering can raise them.", "Branches are counted from the lowest at each wavevector.", "The phonons' mesh has 175 wavevectors, and a listed mode's share of the heat is that of all its equivalent wavevectors together. The modes nearest Γ also stand for the longer waves that the mesh misses, so their shares, and those of the lowest frequencies, depend on the mesh.", "Tunnelling between branches is in the conductivity, and is left out of the shares of the heat and of the medians.", "Wavevectors q are in the reciprocal axes of the conventional cell.", "The remaining notes are on the crystal's structure and ground state.", "In a wide-gap oxide of Ti, V, Nb, Ta, Mo or W, the gap in r²SCAN is typically 0 to 15% below the measured edge of absorption, by our tests."], "caution": "Some of these results are doubtful; see the notes after them.", "structure": {"cell": {"a": 6.609, "b": 8.505, "c": 7.084, "beta": 115.03}, "sites": [["Na", "4e", 0.249, 0.0799, 0.231], ["Ti", "4e", 0.2518, 0.7433, 0.9851], ["P", "4e", 0.2496, 0.0701, 0.7493], ["O", "4e", 0.0647, 0.1776, 0.5969], ["O", "4e", 0.1582, 0.534, 0.3746], ["O", "4e", 0.2513, 0.681, 0.7509], ["O", "4e", 0.3456, 0.532, 0.1265], ["O", "4e", 0.4297, 0.1811, 0.8998]], "relaxed_in": "r²SCAN", "starting_structure": "a calculated one from the Materials Project"}, "values": {"conductivity_W_per_m_K": 2.7, "conductivity_by_axis_W_per_m_K": {"a": 2.5, "b": 2.5, "c": 2.8}, "principal_conductivities_W_per_m_K": [2.5, 2.5, 3.0], "isotopically_pure_conductivity_W_per_m_K": 2.7, "conductivity_in_100_nm_grains_W_per_m_K": 2.4, "conductivity_by_axis_within_one_100_nm_grain_W_per_m_K": {"a": 2.2, "b": 2.2, "c": 2.6}, "frequency_below_which_heat_is_carried_in_100_nm_grains_cm-1": {"50%": 141, "90%": 716}, "percent_of_heat_by_the_lowest_three_branches_in_100_nm_grains": 32, "lattice_thermal_diffusivity_mm2_per_s": 1.1, "isochoric_heat_capacity_MJ_per_m3_K": 2.52, "heat_carriers": {"median_free_path_nm": 3.6, "median_speed_km_per_s": 3.3, "median_lifetime_ps": 1.1, "percent_of_heat_capacity_that_carries_half_the_heat": 1.7}, "frequency_below_which_heat_is_carried_cm-1": {"50%": 124, "90%": 691}, "percent_of_heat_by_frequency_cm-1": {"0 to 100": 42, "100 to 200": 21, "200 to 300": 11, "300 to 400": 5, "400 to 500": 3, "500 to 600": 2, "600 to 700": 7, "700 to 800": 7, "over 800": 3}, "percent_of_heat_by_branch": {"1": 20, "2": 16, "3": 5, "4": 0, "5": 2, "6": 1, "7 to 96": 56}, "modes_that_carry_the_most_heat": [{"branch": 1, "at": "q = (0, 1/5, 0)", "equivalent_wavevectors": 2, "frequency_cm-1": 26, "speed_km_per_s": 3.3, "lifetime_ps": 32, "percent_of_heat": 4.0}, {"branch": 2, "at": "q = (1/7, 0, 0)", "equivalent_wavevectors": 2, "frequency_cm-1": 35, "speed_km_per_s": 4.3, "lifetime_ps": 17, "percent_of_heat": 3.6}, {"branch": 1, "at": "q = (1/7, 0, −1/5)", "equivalent_wavevectors": 2, "frequency_cm-1": 34, "speed_km_per_s": 3.2, "lifetime_ps": 22, "percent_of_heat": 3.0}, {"branch": 1, "at": "q = (0, 0, 1/5)", "equivalent_wavevectors": 2, "frequency_cm-1": 36, "speed_km_per_s": 3.8, "lifetime_ps": 14, "percent_of_heat": 2.8}, {"branch": 1, "at": "q = (1/7, 0, 0)", "equivalent_wavevectors": 2, "frequency_cm-1": 29, "speed_km_per_s": 3.7, "lifetime_ps": 16, "percent_of_heat": 2.6}, {"branch": 2, "at": "q = (0, 1/5, 0)", "equivalent_wavevectors": 2, "frequency_cm-1": 35, "speed_km_per_s": 4.2, "lifetime_ps": 11, "percent_of_heat": 2.1}, {"branch": 1, "at": "q = (1/7, 1/5, 0)", "equivalent_wavevectors": 4, "frequency_cm-1": 38, "speed_km_per_s": 3.3, "lifetime_ps": 9.6, "percent_of_heat": 2.1}, {"branch": 2, "at": "q = (1/7, 1/5, 0)", "equivalent_wavevectors": 4, "frequency_cm-1": 54, "speed_km_per_s": 4.5, "lifetime_ps": 4.9, "percent_of_heat": 2.1}], "heat_capacity_weighted_anharmonic_linewidth_percent_of_frequency": 4.6, "cubic_forces_at_classical_thermal_displacements_percent_of_harmonic": 14, "four_phonon_percent_of_heat_carrying_phonons_scattering": 14, "tunnelling_percent_of_conductivity": 28}, "ground_state": {"method": "r²SCAN", "program": "dft", "energy_above_hull_meV_per_atom": 0, "magnetic_order": "none"}, "notes_on_the_results": {"notes": ["The direction of the lowest principal value lies 13° from a.", "The conductivity would be 15% higher without four-phonon scattering, and 1% lower in the relaxation-time approximation.", "Our own correction for the longest sound waves, which phono3py's mesh samples poorly, gives 10% of the conductivity.", "The grains' walls are taken to scatter every phonon. The conductivity in grains includes 0.74 W/(m K) of tunnelling, which was calculated again with the walls' scattering added to the modes' widths. The values by axis within one grain include tunnelling.", "Tunnelling isn't calculated again for the mean values without four-phonon scattering and with one isotope of each element, but is held at 0.74 W/(m K).", "By the fitted force constants, the lowest optical mode at Γ is 74 cm⁻¹, with 71% of its kinetic energy on Na, 18% on Ti and 11% on O; and the lowest mode of the waves that double the cell, at q = (0, 1/2, 0), is 63 cm⁻¹, moving the atoms mostly along c, with 41% of its kinetic energy on Na, 29% on O and 21% on Ti. A mode can be low because its atoms are heavy, so these shares needn't show which atom is held most loosely.", "At 300 K its phonons are strongly damped. Heat then also shifts their frequencies, which is left out, and can change the value by a third or more.", "A separate calculation of its harmonic spectrum, by frozen waves, found no imaginary mode at its own wavevectors.", "The remaining notes are on the crystal's structure and ground state.", "Learned potentials relaxed some other structures of this formula and put them higher, and DFT didn't calculate them, so one may still be lower."]}, "run_times": {"this_property": ["Drawing of randomly displaced supercells: 5 s on 4 vCPUs (AMD EPYC).", "r²SCAN single point, 74 runs: from 9 s (128 atoms, 2 k-points) to 38 s (160 atoms, 6 k-points) on 16 vCPUs, summing to 25 min.", "r²SCAN DFPT permittivity and Born charges with their ground state (32 atoms, 24 k-points, further k-points of its own for the field's response): 32 s on 16 vCPUs (AMD EPYC).", "phono3py and FourPhonon, phonon Boltzmann transport with three-phonon scattering and randomly sampled four-phonon processes, after a fit of force constants to given forces (32 atoms, 175 three-phonon q-points): 16 min on 16 vCPUs (AMD EPYC).", "Together these used 11 vCPU-hours."]}}